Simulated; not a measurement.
{"material": "amorphous SiO₂/largely crystalline HfO₂ with an oxide layer of Zr", "family": "dipole layers between amorphous silica and largely crystalline hafnia", "design": {"dopant": "Zr", "codopant": null, "share": 50}, "added_cations_1e14_per_cm2": {"Zr": 7.26}, "method": "Learned potentials made this structure. NEP89 quenched the two films, and PET-MAD relaxed them, and then, with every mass set to 25 u, melted the middle of the stack at 5000 K, held it at 3200 K for 4.5 ps, cooled it to 1400 K in 9 ps and then to 100 K, and relaxed it. r²SCAN at 500 eV (PAW, Γ point, dipole correction) then relaxed it for up to 12 steps, towards 0.12 eV/Å. Atoms tagged 0 stayed where the potentials put them, and those tagged 2 moved as one body. The undoped stacks' and crystalline oxides' values were calculated beforehand in the DFT code, with the same PAW files. A threshold shift is the vacuum step of a blank, which is the same stack with a layer of HfO₂, less this stack's.", "check_against_measurements": "This method missed its check: for six elements, differences between mean shifts were 0.32 V off, where 0.25 was allowed and predicting no change gives 0.44. That supports a large change's direction, and not its size. The other quantities are unchecked. No measured shift was compared for Zr.", "limits": "There is no silicon channel, gate metal or fixed charge, and the layer was put at the interface by hand. The potentials have no explicit long-range electrostatics. PET-MAD's energies favour large dipoles more than r²SCAN's do, so it probably exaggerates differences between layers. The slab's free faces can set its gap. The melt's height is fixed by an assumed volume for each oxide, which the added thickness mostly repeats.", "note": "This is one small glass. Its step scatters from glass to glass by 0.6 to 1.2 V, depending on the layer, so only the mean of many is a prediction. A state's shares are as the DFT code divides it among the atoms, and another division would give other shares.", "zero_of_the_shifts": "The blank only adds HfO₂ to HfO₂, which should shift nothing, yet its vacuum step lies 0.26 ± 0.05 V from that of the stack with no layer, for an unknown cause. So the zero of these shifts is unsure by about that much, and those from the blank were mostly more negative than the measured ones. This layer's mean shift is negative from the blank and positive from the stack with no layer, so the calculation doesn't show which way it moves a threshold.", "threshold_shift_of_all_cells_V": {"mean": -0.075, "standard_error": 0.065, "cells": 125, "mean_from_the_stack_with_no_layer": 0.199}, "r2SCAN": {"vacuum_step_hafnia_less_silica_eV": -1.541, "slab_gap_eV": 4.131, "highest_filled_state_shares": {"Si": 0.04, "O": 0.95, "Hf": 0.0, "Zr": 0.01}, "lowest_empty_state_shares": {"Si": 0.01, "O": 0.32, "Hf": 0.05, "Zr": 0.62}, "threshold_shift_V": -0.085, "largest_force_left_eV_per_angstrom": 0.155, "dopants": {"Zr": {"effective_coordination_number": 4.83, "oxygen_bond_angstrom": 2.053, "share_of_its_oxygens_on_Si": 0.48, "share_of_its_oxygens_on_Hf": 0.34}}, "Si_O_Si_bridges": 42, "oxygens_on_one_Si": 12, "O_O_bonds": 0}, "structure_from_the_learned_potentials": {"cell_angstrom": [10.5, 10.5, 29.0], "elements": "Si Si O O Si O O Si O Si Si Si O O O O Si Si O O O O Si O O O O O Si O Si O O O O O Si O Si O Si O O O O O O O O O Si O Si Si Si Si O Si O O O O O Si Si O O O O O O Si O O O O O O Hf O O O O O Hf O O Hf O Hf O O Hf O O O Hf Hf O Hf Hf O O Hf O O O O Hf Hf O Hf Hf Hf O O O O Hf O O O O O O O Hf O Hf Hf O O Hf O O O O Hf Hf Hf O Hf O O O O Zr O O O O Zr Zr O O O Zr O O O Zr Zr O Zr O Zr O O", "tags": "100111101110010111010010101001011010100111000111111010001110000100111010112212212112222221111121121222211212222121211112221111112122212121211122111111111111111111111111", "positions_angstrom": [[6.338, 3.462, 12.012], [10.06, 7.42, 6.218], [2.42, 7.739, 7.357], [3.832, 7.654, 9.514], [0.524, 7.303, 15.404], [0.561, 3.448, 9.31], [6.102, 6.169, 9.307], [6.4, 3.985, 6.765], [6.097, 10.208, 10.912], [2.369, 10.035, 11.992], [8.749, 1.603, 11.402], [7.18, 6.887, 5.912], [9.618, 8.591, 7.27], [3.798, 9.219, 12.028], [2.889, 2.609, 8.281], [2.188, 0.478, 10.611], [0.507, 3.765, 10.887], [7.246, 5.016, 9.42], [6.654, 5.325, 5.822], [0.355, 5.378, 11.019], [2.307, 5.9, 5.561], [6.117, 7.909, 5.181], [4.663, 6.311, 10.047], [0.992, 3.598, 6.755], [4.086, 4.775, 9.804], [8.722, 7.001, 5.352], [9.474, 7.855, 11.215], [6.251, 1.048, 8.329], [8.091, 9.01, 7.635], [6.835, 7.147, 13.544], [3.432, 8.661, 8.207], [0.284, 9.563, 9.559], [1.61, 6.105, 15.562], [0.709, 1.144, 8.202], [6.854, 3.89, 10.543], [4.889, 4.062, 7.334], [9.466, 6.202, 11.259], [2.571, 5.163, 8.035], [4.986, 8.916, 5.806], [1.144, 9.005, 11.865], [1.493, 0.078, 9.159], [9.02, 5.7, 12.713], [0.806, 8.001, 5.314], [0.138, 6.085, 6.979], [6.625, 2.439, 6.184], [4.758, 3.508, 12.063], [8.0, 1.421, 10.007], [9.442, 0.118, 11.673], [9.749, 2.851, 11.472], [8.56, 5.748, 9.982], [5.631, 6.134, 13.106], [2.778, 10.134, 8.2], [10.259, 9.265, 11.084], [1.266, 2.675, 8.09], [3.678, 4.028, 8.401], [6.469, 0.862, 6.704], [4.993, 6.442, 11.651], [5.132, 10.164, 12.265], [7.406, 2.116, 12.395], [7.447, 4.266, 7.964], [7.717, 10.283, 6.648], [4.834, 8.659, 7.413], [3.55, 8.438, 5.12], [6.928, 0.275, 9.616], [1.484, 5.181, 6.809], [7.299, 7.582, 7.398], [1.794, 3.284, 11.684], [7.772, 9.472, 9.138], [5.715, 2.454, 14.503], [5.354, 0.035, 5.779], [5.826, 9.85, 13.748], [2.321, 7.546, 5.742], [0.018, 6.072, 18.287], [7.848, 4.436, 20.244], [3.645, 4.442, 23.829], [6.09, 7.937, 23.877], [0.903, 8.42, 14.31], [6.41, 6.185, 22.065], [7.526, 0.937, 22.345], [6.482, 0.772, 16.318], [3.689, 6.182, 21.869], [10.32, 4.424, 20.162], [5.072, 7.987, 19.91], [8.943, 9.684, 21.868], [7.527, 4.436, 22.351], [8.897, 7.937, 23.826], [3.644, 0.938, 23.82], [2.278, 7.934, 22.346], [6.085, 0.932, 23.87], [1.176, 4.439, 18.702], [5.158, 2.499, 17.921], [7.756, 7.911, 20.211], [9.001, 9.708, 19.834], [7.733, 9.711, 18.305], [8.891, 0.939, 23.821], [2.559, 7.874, 20.198], [1.275, 7.786, 18.539], [10.191, 6.184, 23.454], [8.68, 3.014, 14.7], [2.278, 4.436, 22.351], [4.943, 9.683, 23.448], [6.408, 2.687, 22.062], [1.163, 9.685, 22.067], [6.275, 4.576, 17.768], [2.249, 9.684, 18.37], [6.089, 4.432, 23.88], [3.505, 8.383, 15.81], [8.937, 2.69, 21.868], [4.94, 6.183, 23.456], [2.275, 0.937, 22.349], [3.688, 2.693, 21.87], [9.028, 6.111, 19.756], [7.53, 7.934, 22.35], [3.947, 2.706, 19.68], [1.159, 6.184, 22.06], [10.251, 0.73, 19.534], [0.657, 8.318, 16.706], [10.243, 8.123, 19.735], [9.034, 2.78, 19.702], [8.895, 4.442, 23.826], [3.691, 9.682, 21.864], [1.158, 2.685, 22.059], [2.548, 1.024, 20.148], [7.117, 4.99, 15.994], [2.571, 4.444, 20.209], [9.429, 6.843, 15.206], [1.286, 1.139, 18.309], [5.13, 9.67, 17.977], [10.19, 9.684, 23.456], [3.985, 6.227, 19.693], [0.84, 7.933, 23.876], [0.834, 0.937, 23.878], [4.94, 2.685, 23.455], [0.01, 2.851, 18.214], [0.838, 4.433, 23.877], [0.868, 0.616, 16.443], [3.647, 7.936, 23.819], [3.823, 9.726, 19.705], [10.189, 2.686, 23.453], [6.517, 7.964, 18.438], [5.062, 4.505, 19.573], [6.538, 1.0, 18.425], [6.414, 9.684, 22.057], [8.937, 6.187, 21.868], [4.479, 1.096, 12.31], [2.567, 6.146, 18.166], [7.953, 8.316, 14.693], [2.933, 3.07, 14.659], [5.064, 0.919, 19.876], [4.511, 6.109, 14.248], [8.45, 10.174, 14.456], [4.354, 2.527, 15.906], [7.453, 1.457, 14.625], [5.083, 6.553, 17.793], [7.576, 6.181, 18.333], [3.647, 0.544, 15.82], [3.187, 2.504, 12.812], [7.78, 1.012, 20.196], [2.151, 0.408, 13.372], [4.501, 4.486, 16.561], [3.614, 6.234, 16.027], [1.875, 9.903, 15.331], [2.556, 2.785, 18.156], [8.317, 4.93, 14.468], [7.623, 2.793, 18.218], [5.11, 9.648, 15.853], [6.712, 8.299, 16.217], [6.615, 4.716, 13.095]]}, "structure_after_r2SCAN": {"cell_angstrom": [10.5, 10.5, 29.0], "elements": "Si Si O O Si O O Si O Si Si Si O O O O Si Si O O O O Si O O O O O Si O Si O O O O O Si O Si O Si O O O O O O O O O Si O Si Si Si Si O Si O O O O O Si Si O O O O O O Si O O O O O O Hf O O O O O Hf O O Hf O Hf O O Hf O O O Hf Hf O Hf Hf O O Hf O O O O Hf Hf O Hf Hf Hf O O O O Hf O O O O O O O Hf O Hf Hf O O Hf O O O O Hf Hf Hf O Hf O O O O Zr O O O O Zr Zr O O O Zr O O O Zr Zr O Zr O Zr O O", "tags": "100111101110010111010010101001011010100111000111111010001110000100111010112212212112222221111121121222211212222121211112221111112122212121211122111111111111111111111111", "positions_angstrom": [[6.442, 3.625, 11.984], [10.06, 7.42, 6.218], [2.42, 7.739, 7.357], [3.824, 7.679, 9.509], [0.514, 7.772, 15.241], [0.531, 3.472, 9.264], [6.104, 6.208, 9.229], [6.4, 3.985, 6.765], [6.084, 10.322, 10.908], [2.358, 10.167, 11.954], [8.794, 1.688, 11.406], [7.18, 6.887, 5.912], [9.618, 8.591, 7.27], [3.801, 9.399, 11.996], [2.889, 2.609, 8.281], [2.205, 0.583, 10.563], [0.545, 3.843, 10.826], [7.3, 5.118, 9.355], [6.654, 5.325, 5.822], [0.399, 5.463, 10.885], [2.307, 5.9, 5.561], [6.117, 7.909, 5.181], [4.684, 6.347, 10.001], [0.992, 3.598, 6.755], [4.106, 4.809, 9.784], [8.722, 7.001, 5.352], [9.503, 7.94, 11.174], [6.251, 1.048, 8.329], [8.091, 9.01, 7.635], [7.0, 7.254, 13.469], [3.432, 8.661, 8.207], [0.311, 9.584, 9.518], [1.589, 6.565, 15.438], [0.709, 1.144, 8.202], [7.03, 4.05, 10.552], [4.889, 4.062, 7.334], [9.512, 6.295, 11.098], [2.571, 5.163, 8.035], [4.986, 8.916, 5.806], [1.185, 9.093, 11.798], [1.512, 0.102, 9.138], [9.042, 5.743, 12.517], [0.806, 8.001, 5.314], [0.138, 6.085, 6.979], [6.625, 2.439, 6.184], [4.87, 3.511, 11.907], [7.998, 1.484, 10.035], [9.477, 0.184, 11.637], [9.832, 2.902, 11.449], [8.623, 5.923, 9.786], [5.709, 6.343, 13.038], [2.778, 10.134, 8.2], [10.287, 9.34, 11.041], [1.266, 2.675, 8.09], [3.678, 4.028, 8.401], [6.469, 0.862, 6.704], [5.066, 6.565, 11.577], [5.179, 10.248, 12.288], [7.509, 2.306, 12.424], [7.447, 4.266, 7.964], [7.717, 10.283, 6.648], [4.834, 8.659, 7.413], [3.55, 8.438, 5.12], [6.953, 0.322, 9.618], [1.484, 5.181, 6.809], [7.299, 7.582, 7.398], [1.883, 3.402, 11.554], [7.781, 9.507, 9.138], [5.838, 2.929, 14.538], [5.354, 0.035, 5.779], [5.93, 9.718, 13.676], [2.321, 7.546, 5.742], [0.041, 6.598, 18.101], [7.866, 4.953, 20.043], [3.672, 4.98, 23.642], [6.117, 8.474, 23.69], [1.005, 8.876, 14.188], [6.437, 6.722, 21.877], [7.554, 1.475, 22.157], [6.526, 1.159, 16.227], [3.716, 6.719, 21.681], [10.343, 4.952, 19.962], [5.094, 8.495, 19.776], [8.971, 10.222, 21.68], [7.554, 4.974, 22.163], [8.925, 8.475, 23.638], [3.671, 1.475, 23.632], [2.305, 8.472, 22.159], [6.112, 1.47, 23.682], [1.199, 4.964, 18.504], [5.2, 2.996, 17.786], [7.792, 8.432, 20.04], [9.039, 10.226, 19.657], [7.748, 10.21, 18.163], [8.918, 1.477, 23.634], [2.575, 8.414, 20.007], [1.297, 8.302, 18.356], [10.219, 6.722, 23.266], [8.828, 3.536, 14.697], [2.306, 4.974, 22.164], [4.97, 10.22, 23.261], [6.436, 3.225, 21.875], [1.191, 10.223, 21.879], [6.306, 5.08, 17.633], [2.274, 10.199, 18.135], [6.116, 4.97, 23.693], [3.537, 8.819, 15.741], [8.964, 3.228, 21.681], [4.968, 6.721, 23.269], [2.302, 1.474, 22.162], [3.715, 3.23, 21.683], [9.064, 6.637, 19.572], [7.557, 8.472, 22.163], [3.966, 3.222, 19.505], [1.186, 6.722, 21.872], [10.271, 1.247, 19.327], [0.619, 8.817, 16.536], [10.276, 8.646, 19.552], [9.064, 3.298, 19.511], [8.923, 4.98, 23.639], [3.718, 10.22, 21.677], [1.185, 3.223, 21.872], [2.556, 1.542, 19.948], [7.108, 5.436, 15.88], [2.577, 4.964, 20.018], [9.432, 7.339, 14.957], [1.303, 1.673, 18.116], [5.139, 10.143, 17.849], [10.218, 10.222, 23.268], [4.011, 6.742, 19.523], [0.867, 8.47, 23.689], [0.861, 1.474, 23.691], [4.967, 3.223, 23.268], [0.042, 3.376, 18.031], [0.866, 4.97, 23.689], [0.854, 1.134, 16.271], [3.674, 8.473, 23.631], [3.833, 10.234, 19.525], [10.216, 3.223, 23.266], [6.546, 8.46, 18.304], [5.068, 5.01, 19.438], [6.56, 1.49, 18.289], [6.441, 10.221, 21.869], [8.964, 6.725, 21.681], [4.664, 1.182, 12.679], [2.59, 6.671, 17.992], [7.831, 8.811, 14.488], [2.994, 3.464, 14.457], [5.075, 1.421, 19.726], [4.565, 6.488, 14.147], [8.418, 10.67, 14.336], [4.359, 3.016, 15.799], [7.611, 2.005, 14.669], [5.117, 7.038, 17.666], [7.612, 6.696, 18.172], [3.684, 0.992, 15.676], [3.261, 2.641, 12.719], [7.815, 1.535, 20.023], [2.15, 0.66, 13.245], [4.483, 4.967, 16.462], [3.606, 6.694, 15.882], [1.896, 10.334, 15.288], [2.599, 3.296, 17.943], [8.366, 5.43, 14.364], [7.666, 3.269, 18.029], [5.132, 10.09, 15.759], [6.755, 8.752, 16.111], [6.611, 4.904, 13.046]]}, "run_times": ["melt and quench of 2 cells with the learned potential PET-MAD, 64 runs (168 atoms): 2,068 to 5,684 s each on 4 vCPUs (AMD EPYC, Intel Xeon).", "r²SCAN relaxation, 127 runs (168 atoms): 86 to 1,013 s each on 16 vCPUs (AMD EPYC, Intel Xeon).", "HSE06 single point, 4 runs (168 atoms): 453 to 601 s each on 16 vCPUs (AMD EPYC)."]}